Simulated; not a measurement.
{"formula": "Sc4Ga2O", "space_group": "I4/mmm", "property": "electric field gradients and quadrupole couplings", "method": {"name": "r²SCAN", "program": "dft", "known_error": "In our tests on 74 crystals, 83 quadrupole couplings of various elements lay typically 10% from the measured ones, and within 25% four times in five, though small ones can be far off."}, "notes": ["The gradients are for atoms at rest. Vzz is the tensor's principal value of largest size. A coupling is the size of eQVzz/h, for the isotope's tabulated quadrupole moment Q (Stone, IAEA, INDC(NDS)-0833, 2021). A site's number counts its element's sites in the structure's order."], "caution": "Some of these results are doubtful; see the notes after them.", "values": {"sites": {"Sc1": {"Vzz_1e21_V_per_m2": -3.46, "asymmetry": 0.2, "isotope": "45Sc", "quadrupole_coupling_size_MHz": 18.4, "highest_NQR_line_MHz": 3.93}, "Sc2": {"Vzz_1e21_V_per_m2": 0.36, "asymmetry": 0.0, "isotope": "45Sc", "quadrupole_coupling_size_MHz": 1.91, "highest_NQR_line_MHz": 0.41}, "Ga": {"Vzz_1e21_V_per_m2": -2.37, "asymmetry": 0.0, "Vzz_axis": "along c (towards a neighbouring Sc)", "isotope": "69Ga", "quadrupole_coupling_size_MHz": 9.79, "highest_NQR_line_MHz": 4.89}, "O": {"Vzz_1e21_V_per_m2": 3.71, "asymmetry": 0.0, "isotope": "17O", "quadrupole_coupling_size_MHz": 2.3, "highest_NQR_line_MHz": 0.69}}}, "structure": {"cell": {"a": 4.204, "c": 14.628}, "sites": [["Sc", "4c", 0, 0.5, 0], ["Sc", "4e", 0, 0, 0.1686], ["Ga", "4e", 0, 0, 0.3624], ["O", "2a", 0, 0, 0]], "relaxed_in": "r²SCAN", "starting_structure": "a calculated one from the Alexandria database"}, "ground_state": {"method": "r²SCAN", "program": "dft", "energy_above_hull_meV_per_atom": 41, "magnetic_order": "none"}, "notes_on_the_results": {"notes": ["By Löwdin's projections, Ga's p orbital along the axis of Vzz holds 1.03 electrons, and the two across it 0.98 each on average. These counts move charge from anions to cations, so they compare only between sites with like neighbours, and to about 0.03 electron. In our tests an imbalance of under 0.2 electron followed the gradient poorly.", "At Sc1, Sc2 and O, a coarser mesh of k-points may change the gradient by up to a quarter, or by 0.04 × 10²¹ V/m² where it is small."]}, "run_times": {"this_property": ["r²SCAN single point with electric field gradients (7 atoms, 3,087 k-points): 9 s on 16 vCPUs (AMD EPYC).", "r²SCAN single point with electric field gradients (7 atoms, 1,728 k-points): 24 s on 4 vCPUs (AMD EPYC).", "r²SCAN single point (7 atoms, 800 k-points): 16 s on 4 vCPUs (AMD EPYC).", "Together these used 5.1 vCPU-minutes."]}}